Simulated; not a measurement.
{"step": "cyclo[CH2CH2CHCHCH]* → CpH* + H*", "abbreviations": {"CpH": "cyclopentadiene, C5H6"}, "face": "TiSi(210)", "about": "Part of a network of reactions for the thermal atomic layer deposition of TiSi on itself. The slab was cut from the crystal at rev-vdW-DF2's lattice (a = 6.520, b = 3.632, c = 4.994 Å), and is 8.2 Å thick, with its lowest 56% of atoms held and Si outermost. In rev-vdW-DF2 it had the lowest surface energy of 38 endings of 9 low-index faces that aren't polar, each in its smallest cell, at chemical potentials midway between those of the film's equilibria with its two neighbouring solids. In rev-vdW-DF2's tests of this slab with Cl, CO and an adatom, a finer k-mesh than the energies' moved an energy of adsorption by up to 0.005 eV (0.3%), a wider cell (where the site was the same) by 0.006 eV (0.4%), and more held layers by 0.03 eV (1.6%), where the percentages are of those energies' mean size.", "method": "Plane-wave PAW DFT in our DFT code. rev-vdW-DF2 made the structures and vibrations, from starts that learned potentials proposed, and r²SCAN+rVV10, optB88-vdW and RPBE are single points on those structures. optB88-vdW is close kin to rev-vdW-DF2, so their agreement shows little, and RPBE has no dispersion, so it binds large fragments too weakly. A star marks what is adsorbed. Each fragment is alone in its cell on a clean face, where a film that grows is crowded and rough. Energies are electronic, with no zero-point energy unless they say so. The slab is Ti32Si32, with its lowest 36 atoms held, in a cell of 0.97 nm² by 25 Å, with a dipole correction. Its k-mesh is 2×2 shifted for structures and 3×3 shifted for energies, which are extrapolated from a Gaussian smearing of 0.2 eV. Each energy had a search for lower electronic states. rev-vdW-DF2's also tested for a magnet, and the other methods have spin only where it found one. Wavenumbers are with the slab held still, so by the reduced mass the stretch of a bond to one of its atoms is too low, by up to about half where that atom is much the lighter. Reactants and products are each at their lowest found, and apart, from runs that aren't among those timed here. Atoms count as bonded within 1.22 times the sum of their covalent radii plus 0.1 Å, and hollows of different stacking aren't told apart.", "search": "The learned potential PET-MAD began 18 scans and 40 guesses with the bonds half made, and refined the lowest, which it also tried at 24 other places. Another learned potential climbed from 32 copies of the lowest tops. DFT tried 4 of the lowest paths, and a lower one may exist. Moves between sites and conformers are taken to be faster than the step. One calculator jumped between all these structures, which is the likely cause of any warning on its trajectory's energy.", "known_errors": ["Against 15 barriers of small molecules on Ru, Rh, Ir and NiAl, derived from measurements (three are those of functionals that match molecular beams, one of them RPBE), the mean absolute error was 0.41 eV (46% of the mean size) in rev-vdW-DF2, 0.50 (55%) in r²SCAN+rVV10, 0.35 (39%) in optB88-vdW and 0.16 (18%) in RPBE. On average rev-vdW-DF2 put the 7 from the gas 0.56 eV (77%) too low, the 5 splittings on the surface 0.29 eV (31%) too low and the 3 recombinations 0.28 eV (22%) too high. In rev-vdW-DF2, 29 differences between them of over 0.2 eV (0.87 on average) were 58% off, and 86% had the right sign. So rev-vdW-DF2 missed our pass mark (0.2 eV and 25%, with differences under 50% off and 85% right in sign). RPBE met it. Trends between faces are barely tested. No measured case had a halogen, a precursor or a large ligand, or was on Mo or a silicide.", "A random 162 steps were searched again on PET-MAD alone, about three times as hard and from another seed. In rev-vdW-DF2 its top was over 0.1 eV lower (about 14% of a typical barrier) in 24, and that much higher in 11. Only 10 of the lower ones were converged saddles that lead to the products, and those were at most 0.5 eV lower.", "As a test of the program alone, VASP made r²SCAN+rVV10 single points on the same structures for 1099 steps of smaller fragments without spin. Its barriers differed from our DFT code's by a mean 0.004 eV (0.6% of their mean size), and by at most 0.03."], "outcome": "The top is a saddle that was converged on DFT's forces, with a negative curvature along its mode. DFT relaxations from its two sides gave the structures before and after it. Those could stop at 0.05 eV/Å, so either may be a shelf and no true minimum.", "top_above_the_reactants_eV": {"rev-vdW-DF2": 0.63, "r²SCAN+rVV10": 0.72, "optB88-vdW": 0.75, "RPBE": 0.95, "range": "0.32 eV, 42% of their mean size (0.12 eV without RPBE)"}, "reaction_energy_eV": {"rev-vdW-DF2": 0.14, "r²SCAN+rVV10": 0.21, "optB88-vdW": 0.23, "RPBE": 0.49, "range": "0.35 eV, 131% of their mean size (0.09 eV without RPBE)", "signs": "agree"}, "rates": {"about": "By transition-state theory, at kT/h over the highest in free energy of the top and the two sides, with no tunnelling, diffusion or count of equivalent paths. Where two fragments meet, a constant is per site, and is to be multiplied by both coverages. The adsorbate's atoms vibrate harmonically on a rigid slab, with imaginary modes and those under 50 cm⁻¹ raised to that, which understates the entropy of what is loosely bound.", "°C": [200, 300, 400], "forward": {"rev-vdW-DF2_zero_point_change_to_the_top_eV": -0.19, "rev-vdW-DF2_prefactor_over_the_top_at_300_°C_per_s": "2.1e+12", "log10_rate_constant_per_s": {"rev-vdW-DF2": [7.6, 8.5, 9.1], "r²SCAN+rVV10": [6.6, 7.6, 8.4], "optB88-vdW": [6.2, 7.4, 8.1], "RPBE": [4.1, 5.6, 6.7], "range": [3.5, 2.9, 2.4], "range_without_RPBE": [1.4, 1.1, 1.0]}}, "backward": {"rev-vdW-DF2_zero_point_change_to_the_top_eV": -0.05, "rev-vdW-DF2_prefactor_over_the_top_at_300_°C_per_s": "8.2e+12", "log10_rate_constant_per_s": {"rev-vdW-DF2": [8.2, 9.0, 9.7], "r²SCAN+rVV10": [7.8, 8.8, 9.4], "optB88-vdW": [7.7, 8.7, 9.4], "RPBE": [8.4, 9.2, 9.8], "range": [0.7, 0.5, 0.4], "range_without_RPBE": [0.5, 0.3, 0.3]}}}, "in_rev-vdW-DF2": {"apart": {"cyclo[CH2CH2CHCHCH]*": "C to 1 Ti; C to 1 Si", "CpH*": "C to 1 Ti (×2); C to 2 Ti; C to 1 Si and 1 Ti", "H*": "H to 1 Si and 2 Ti"}, "along_the_path": {"before": {"eV_against_the_top_on_the_structures_mesh": -0.58, "parting_C8–H10_Å": 1.15, "bonded": "C to 2 Ti; C to 1 Si; C to 1 Ti (×2); H to 1 Ti"}, "top": {"eV_against_the_top_on_the_structures_mesh": 0.0, "parting_C8–H10_Å": 1.71, "bonded": "C to 2 Ti; C to 1 Si; C to 1 Ti (×2); H to 1 Ti"}, "after": {"eV_against_the_top_on_the_structures_mesh": -0.37, "parting_C8–H10_Å": 2.61, "bonded": "C to 2 Ti; C to 1 Si; C to 1 Ti (×2); H to 1 Si and 2 Ti"}}, "at_the_top": {"bonds_to_the_slab_Å": {"C1–Ti(s)": [2.5, 2.59], "C3–Si(s)": [1.93], "C8–Ti(s)": [2.5], "H10–Ti(s)": [1.85], "C11–Ti(s)": [2.28]}, "own_bonds_Å": {"C1–C3": 1.53, "C3–C5": 1.54, "C5–C8": 1.52, "C1–C11": 1.43, "C8–C11": 1.43}, "bader_charge_e": -1.23, "bader_charges_e": {"C1": -0.3, "C3": -0.57, "C5": 0.05, "C8": -0.11, "C11": -0.18}, "work_function_eV": {"clean": 4.59, "with_it": 3.98}, "d_band_centre_of_the_bonded_atoms_when_clean_eV": 1.05, "largest_move_of_a_slab_atom_Å": 0.27, "wavenumbers_cm-1": "923i 90 108 139 251 270 312 485 527 599 678 694 759 821 877 886 921 941 972 1006 1018 1047 1133 1165 1215 1249 1325 1351 1427 1442 2869 2901 2951 2984 3087 3121", "structure_Å": "C1 0.00 0.00 1.46; H2 0.64 -0.91 1.46; C3 0.56 1.37 1.84; H4 1.55 1.35 2.31; C5 -0.56 2.04 2.67; H6 -0.62 3.13 2.53; H7 -0.42 1.84 3.75; C8 -1.79 1.28 2.18; H9 -2.78 1.49 2.57; H10 -1.79 2.23 0.76; C11 -1.36 -0.05 1.88; H12 -1.98 -0.94 1.94; Ti(s) 1.10 -0.64 -0.80; Ti(s) -1.69 0.68 -0.25; Si(s) 0.55 2.13 0.07"}}, "run_times": ["a search for a fragment's poses with the learned potential PET-MAD (76 atoms): 603 s on 16 vCPUs (Intel Xeon).", "a search for a step's saddles with the learned potential PET-MAD (76 atoms): 736 s on 16 vCPUs (Intel Xeon).", "rev-vdW-DF2 search for a saddle and its ends in our DFT code, with the learned potential PET-MAD choosing the steps, 2 runs (76 atoms): 519 to 835 s each on 16 vCPUs (AMD EPYC, Intel Xeon).", "rev-vdW-DF2 relaxation of a slab in our DFT code (64 atoms): 52 s on 16 vCPUs (Intel Xeon).", "rev-vdW-DF2 single point on a slab in our DFT code, with a search for lower electronic states, 3 runs (64 to 76 atoms): 60 to 389 s each on 16 vCPUs (AMD EPYC, Intel Xeon).", "r²SCAN+rVV10 single point on a slab in our DFT code, with a search for lower electronic states, 2 runs (64 to 76 atoms): 100 to 346 s each on 16 vCPUs (AMD EPYC, Intel Xeon).", "optB88-vdW single point on a slab in our DFT code, with a search for lower electronic states, 2 runs (64 to 76 atoms): 34 to 72 s each on 16 vCPUs (Intel Xeon).", "RPBE single point on a slab in our DFT code, with a search for lower electronic states, 2 runs (64 to 76 atoms): 30 to 32 s each on 16 vCPUs (Intel Xeon).", "searches for saddles and their ends with a learned potential, and not DFT (76 atoms): 17 s on one shared H100.", "rev-vdW-DF2 force constants of an adsorbate by finite differences in our DFT code, 2 runs (76 atoms): 362 to 781 s each on 16 vCPUs (AMD EPYC)."]}